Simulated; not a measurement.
{"formula": "Sc3Zn3C", "space_group": "Fd-3m", "property": "optical response and colour of a metal", "method": {"name": "r²SCAN", "program": "dft", "known_error": "In our tests on 21 metals, its reflectance near 633 nm missed the measured one by 4 percentage points in the median, but by 19 to 28 in copper, TiN and AuAl₂, and in an earlier test by 38 in VN."}, "notes": ["The spectrum is that of independent particles, without local fields or spin–orbit coupling. The free electrons' damping isn't calculated, but taken as 0.1 eV. The transitions between bands are smeared by 0.1 eV, and their lifetimes, which would smooth peaks and dips, are left out.", "A reflectance is a flat surface's at normal incidence, and the colour is that of its mirror reflection in daylight. They and ε are means over polarisations. The film is free-standing and has that mean ε, and the sunlight is AM1.5G. The sphere is far smaller than the wavelength, and a value for a range is a mean over photon energy. The dip is the lowest clear local minimum from 390 to 750 nm, and its place is only rough.", "The lowest plasmon is taken as the first energy at which ε₁ rises through zero with an ε₂ under 2, or under 5 if that zero is sharp. The strongest peak of energy loss can lie far higher. Over 8 eV ε₁ often grazes zero, so the plasmon can be many eV wide, and another zero could have counted. Its energy hasn't been tested against measurement."], "values": {"unscreened_plasma_energy_of_free_electrons_eV": 1.77, "lowest_plasmon_eV": 14.05, "interband_onset_eV": null, "reflectance_percent": {"450 nm": 45, "550 nm": 45, "633 nm": 56, "650 nm": 57}, "permittivity_at_633_nm": {"ε1": -3.4, "ε2": 18}, "dip_in_reflectance": {"wavelength_nm": 410, "reflectance_percent": 42}, "interband_ε2": {"0.5 eV": 55, "0.75 eV": 41, "1 eV": 34, "1.25 eV": 25, "1.5 eV": 23, "2 eV": 16, "3 eV": 11, "5 eV": 13}, "plasmonic_quality_−ε1/ε2_at_633_nm": 0.19, "colour_CIELAB": {"L*": 75, "a*": 4, "b*": 3, "C*": 5}, "sunlight_absorbed_by_an_opaque_piece_percent": 47, "daylight_through_a_10_nm_film_percent": 31, "absorption_of_a_small_sphere_in_water_um2_per_um3": {"400 to 700 nm": 18, "700 to 1350 nm": 5.3}, "mean_interband_ε2_from_800_to_2500_nm": 33}, "structure": {"origin_choice": 2, "cell": {"a": 12.126}, "sites": [["Sc", "48f", 0.4302, 0.125, 0.125], ["Zn", "16c", 0, 0, 0], ["Zn", "32e", 0.2036, 0.2036, 0.2036], ["C", "16d", 0.5, 0.5, 0.5]], "relaxed_in": "r²SCAN", "starting_structure": "a calculated one from the Alexandria database"}, "ground_state": {"method": "r²SCAN", "program": "dft", "energy_above_hull_meV_per_atom": 0, "magnetic_order": "none"}, "notes_on_the_results": {"notes": ["The mean ε₁ first rises through zero at 0.27 eV, but with an ε₂ of 93 that is too damped to count as a plasmon. The lowest zero that is sharp, or has little loss, is the plasmon at 14.05 eV.", "Up to 8 eV, the mean ε₂ of the transitions between bands has a local peak of 13 at 5.0 eV. It is already over 1 at 0.3 eV, the lowest energy that is looked at, so no onset is given. A clear window, in which it stays under 1 just above the plasmon, is looked for only where the plasmon lies under 5 eV.", "Between 0.5 and 5 eV, a small sphere of it in water absorbs with its most prominent peak at 4.00 eV, where its cross-section for each volume is 58 μm² per μm³ and ε is −1.2 + 6.5i. The sphere's plasmon needs ε₁ near −3.5 and a small ε₂."]}, "run_times": {"this_property": ["r²SCAN single point with independent-particle optics (28 atoms, 5×5×5 k-mesh, 341 bands, k·p interpolation between the k-points): 2.7 min on 4 vCPUs (Intel Xeon)."]}}